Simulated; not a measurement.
{"film": "amorphous In–Ga oxide (In:Ga = 1:2)", "defect": "an oxygen vacancy", "method": "Plane-wave PAW DFT in VASP 6.6.1, with the potentials In_d, Ga_d_GW, Zn, O and H, at 450 eV, in a periodic amorphous cell of about 72 metal atoms, made self-consistent at the one k-point (¼, ¼, ¼). Each run begins with a rough one in PBEsol, which in a charged cell gives a BRMIX warning, as it starts from neutral atoms. Every run is a single point at a structure that r²SCAN relaxed in our DFT code, in a cell that a learned potential had quenched. A defect's structure is a minimum from a search about one site. It needn't be the lowest there, nor its charge the stable one. The cell has one defect for about 100 O, and a uniform background cancels any charge. Its O are matched to the perfect film's by the least movement, which also names any vacant site, and a distance from the defect is from the nearest of that site and its H. r²SCAN and LAK are meta-GGAs, and HSE06 is a screened hybrid. A shift is a core electron's binding energy, as XPS sees it, less its element's mean in the perfect cell. An initial-state shift has no hole, and is that of the depth of r²SCAN's 1s level, for the metals too. A shift with the hole comes from the cost in total energy of taking an electron from one atom's O 1s, In 3d, Ga 2p or Zn 2p shell and out of the cell, while the valence electrons relax, without spin, and the atoms and the other core electrons are held. That cost less the 1s level's depth is set against its mean over eight O, or two atoms of that metal, drawn at random from the perfect cell, and the difference is added to the initial-state shift. A defect's cell is aligned with the perfect one on the levels of the half of the atoms that lie furthest from the defect. The atoms described are any hydroxyl's O, the nearest metal to any H on metal and, where electrons are trapped, the nearby metal or pair of metals whose spheres gain most s electrons in r²SCAN. Beside an H, those must also match the metals that hold the electrons in our DFT code. If that leaves no O or no metal, the most changed one is added, which is that within 4 Å whose 1s level the defect moves most, up or down. In, Ga and Zn count as bonded to O within 2.65, 2.35 and 2.5 Å, and to H within 2.45, 2.2 and 2.25, and H to O within 1.3.", "film's_making": "The film is modelled by 8 cubic, periodic and stoichiometric cells of 180 atoms, with no surface and no hydrogen of their own. A learned potential cooled each from a melt, at 10 K/ps from 1,900 to 700 K, at no pressure. r²SCAN relaxed the cells to zero pressure, though a cube keeps a shear stress of about 1 GPa, and aged them: it put a vacancy (neutral, and +2) or a proton at each O, or a hydride beside each metal atom, relaxed, undid that and relaxed again, and kept any form that was over 0.04 eV lower with no O–O or metal–metal bond. A wider search can still find lower ones. A sputtered or ALD film isn't made so, and its structure may differ.", "known_errors": "An initial-state shift can have the wrong sign beside a defect: in our first 450 or so defects, r²SCAN's hole added 0.4 to 1.0 eV at a hydroxyl, and took 0.3 to 1.0 eV from a metal with trapped electrons, 0.2 ± 0.1 from a hydride's metal and 0.1 ± 0.2 from an O beside a vacancy. Beside a charged defect that was alone, with no free carriers, the shifts would be roughly 0.2 eV higher for each positive charge and lower for each negative one, which can be 100% of them, and that isn't added. The few drawn atoms leave the zero of the shifts with a hole unsure by about 0.04 eV, or 8% of a shift of 0.5 eV. In five defects' cells, a cutoff of 600 eV or four k-points moved r²SCAN's shifts by at most 0.01 eV, or 2% of their mean size. Between gases, such shifts were within about 5% of those of PySCF with all electrons, though each metal had only two or three gases. No larger cell was tried, and no second code has repeated a film.", "lab_check": "Against hydroxyls' measured O 1s shifts in eight crystalline hydroxides and oxyhydroxides, r²SCAN's were 14% (0.16 eV) off on average, mostly too small, which passes our bar of 25%. LAK's and HSE06's were 12% off. In amorphous InGaZnO₄, ZnGa₂O₄ and ZnAl₂O₄, seven separations of O 1s from a metal's line, less the same in that metal's own oxide, were 92% (0.23 eV) off in r²SCAN, which misses that bar, though the sources themselves scatter by 0.1 to 0.3 eV. The shifts of metal–metal bonds in GaSe and InSe had the right sign and were 33% too small, but are too few for a test. No shift at a vacancy or a hydride was checked.", "series": "XPS shifts: oxygen vacancies in amorphous In–Ga oxide (In:Ga = 1:2)", "cell": {"name": "cell 4, site 93", "atoms_with_no_defect": "In24 Ga48 O108", "side_Å": 13.1, "film's_density_g/cm³": 5.82}, "charge": "0", "metals_about_the_vacant_site_in_the_perfect_film": "InGa2", "atoms_within_4_Å_of_the_defect_or_described_below,_by_their_numbers_in_this_cell,_xyz_in_Å": "the vacant site: 0.00 0.00 0.00; In 6: -1.52 0.61 -0.35; Ga 43: 1.05 1.12 -0.89; Ga 56: 1.52 -1.72 1.58; O 169: -2.44 -1.25 -0.67; O 155: 2.34 -0.07 -1.63; O 78: 0.08 0.41 2.94; O 161: 2.53 -0.24 1.60; O 76: -0.16 -2.33 2.00; O 106: 0.50 2.78 1.27; O 110: -2.24 1.53 1.51; Ga 54: -0.68 1.96 2.35; O 141: 0.11 -1.97 -2.56; O 89: 2.53 2.04 -0.14; O 134: 0.63 2.00 -2.49; In 7: -1.73 -2.76 0.67; O 171: 1.75 -2.96 0.21; O 75: -2.64 -1.40 1.99; Ga 67: 1.78 -1.23 -2.92; Ga 35: 0.93 -3.29 -1.44; O 117: -3.00 1.92 -1.08; In 1: 2.58 2.05 1.94", "about_this_form": ["The perfect film here is a lower form of the cell, to which the search for this defect led, though the drawn atoms are the first form's.", "The film doesn't go back once this defect is undone, so its changes include a lasting rearrangement."], "atoms": [{"line": "O 1s of atom 78", "is": "the most changed O within 4 Å", "neighbours_(and_how_many_O_each_metal_has)": "Ga at 1.82 Å (4 O), In at 2.21 Å (7 O), In at 2.22 Å (5 O)", "from_the_defect_Å": 2.97, "in_the_perfect_film": "Ga at 1.84 Å (4 O), Ga at 2.17 Å (5 O), In at 2.19 Å (7 O), In at 2.34 Å (5 O)", "moved_from_there_Å": 0.15, "initial-state_shift_in_r²SCAN_eV": -0.66, "of_which_the_change_from_the_perfect_film_eV": -0.45, "shift_with_the_hole_eV": {"r²SCAN": -0.83, "LAK": -0.84, "HSE06": -0.85}}, {"line": "In 3d of atom 6", "is": "a metal with a share of the trapped electrons", "neighbours": "O at 2.10, 2.10 and 2.19 Å; nearest metal Ga at 2.67 Å", "from_the_defect_Å": 1.67, "in_the_perfect_film": "O at 2.05, 2.10, 2.11, 2.12 and 2.22 Å; nearest metal Ga at 3.18 Å", "moved_from_there_Å": 0.8, "s_electrons_gained_in_r²SCAN": 0.15, "initial-state_shift_in_r²SCAN_eV": 0.43, "of_which_the_change_from_the_perfect_film_eV": 0.34, "shift_with_the_hole_eV": {"r²SCAN": 0.0, "LAK": 0.0, "HSE06": -0.01}}, {"line": "Ga 2p of atom 43", "is": "a metal with a share of the trapped electrons", "neighbours": "O at 1.87, 1.89 and 1.91 Å; nearest metal In at 2.67 Å", "from_the_defect_Å": 1.78, "in_the_perfect_film": "O at 1.84, 1.86, 1.88 and 1.91 Å; nearest metal In at 3.06 Å", "moved_from_there_Å": 0.18, "s_electrons_gained_in_r²SCAN": 0.08, "initial-state_shift_in_r²SCAN_eV": 0.1, "of_which_the_change_from_the_perfect_film_eV": 0.08, "shift_with_the_hole_eV": {"r²SCAN": -0.42, "LAK": -0.45, "HSE06": -0.42}}], "other_atoms_within_4_Å": {"columns": "the atom (and its neighbours), its distance from the defect in Å, its initial-state shift in r²SCAN, and the change in that from the perfect film, in eV", "rows": ["Ga 56 (4 O, was 5 O) 2.79 0.39 0.07", "O 169 (In2Ga) 2.82 -0.01 0.25", "O 155 (InGa2) 2.85 0.03 0.05", "O 161 (InGa2) 3.01 0.06 -0.17", "O 76 (In2Ga2) 3.08 0.21 -0.20", "O 106 (InGa2) 3.10 -0.57 -0.28", "O 110 (InGa2) 3.11 0.18 -0.08", "Ga 54 (4 O) 3.14 -0.40 -0.28", "O 141 (InGa2) 3.24 0.27 0.06", "O 89 (In2Ga2) 3.25 -0.22 -0.15", "O 134 (InGa2) 3.25 -0.21 -0.15", "In 7 (5 O, was 6 O) 3.32 -0.19 -0.36", "O 171 (Ga3) 3.44 0.29 0.26", "O 75 (In3, was In4) 3.59 -0.95 -0.45", "Ga 67 (4 O) 3.63 0.14 0.01", "Ga 35 (5 O) 3.71 0.49 0.11", "O 117 (In2Ga) 3.72 -0.15 -0.18", "In 1 (6 O) 3.82 0.01 -0.29"]}, "initial-state_shifts_in_r²SCAN_of_the_cell's_107_O": {"mean_change_from_the_perfect_film_of_the_13_within_4_Å_eV": -0.11, "greatest_eV": {"here": 1.11, "at_the_same_sites_in_the_perfect_film": 1.09}, "number_over_+0.8_eV": {"here": 4, "at_the_same_sites_in_the_perfect_film": 3}}, "mean_seconds_for_one_hole_on_16_vCPUs,_with_the_last_two_starting_from_r²SCAN's_orbitals": {"the start in PBEsol": 291, "r²SCAN": 436, "LAK": 498, "HSE06": 2551}, "run_times": ["r²SCAN ground state, with core levels and field gradients, in VASP, 2 runs (179 to 180 atoms): 654 to 759 s each on 16 vCPUs (AMD EPYC).", "single points with a core hole in r²SCAN, then LAK, then HSE06, in VASP, 3 runs (179 atoms): 3,503 to 4,029 s each on 16 vCPUs (AMD EPYC, Intel Xeon).", "LAK ground state, with core levels and field gradients, in VASP (179 atoms): 1,138 s on 16 vCPUs (AMD EPYC).", "HSE06 ground state, with core levels and field gradients, in VASP (179 atoms): 3,321 s on 16 vCPUs (Intel Xeon)."]}